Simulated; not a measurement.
{"formula": "Mg24Zr5", "space_group": "I-43m", "property": "electric field gradients and quadrupole couplings", "method": {"name": "r²SCAN", "program": "dft", "known_error": "In our tests on 74 crystals, none a known magnet or with a U, 83 quadrupole couplings lay typically 10% from the measured ones, but small ones can be far off, and in four salts with nearly degenerate d orbitals Fe's Mössbauer splittings were mostly 1.6 to 3 times too large."}, "notes": ["The gradients are for atoms at rest. Vzz is the tensor's principal value of largest size. A coupling is the size of eQVzz/h, for the isotope's tabulated quadrupole moment Q (Stone, IAEA, INDC(NDS)-0833, 2021). A site's number counts its element's sites in the structure's order.", "The gradients are those of the magnetic state, whose order, uneven filling of the orbitals or slight distortion can give a site a gradient or an asymmetry that the structure's symmetry forbids. Where it makes a site's atoms differ, the largest is given. An NQR line leaves out the hyperfine field of that order, which would split it.", "The remaining notes are on the crystal's structure and ground state.", "r²SCAN can give a metal moments that are too large, or that the real one lacks, and can choose the wrong order."], "structure": {"cell": {"a": 10.895}, "sites": [["Mg", "24g", 0.0904, 0.0904, 0.2799], ["Mg", "24g", 0.1463, 0.1463, 0.5387], ["Zr", "2a", 0, 0, 0], ["Zr", "8c", 0.3195, 0.3195, 0.3195]], "relaxed_in": "r²SCAN", "starting_structure": "a calculated one from the Alexandria database"}, "values": {"sites": {"Mg1": {"Vzz_1e21_V_per_m2": 1.2, "asymmetry": 0.49, "Vzz_axis": "at 56° to its shortest bond (to Mg)", "isotope": "25Mg", "quadrupole_coupling_size_MHz": 5.78, "highest_NQR_line_MHz": 1.66}, "Mg2": {"Vzz_1e21_V_per_m2": -0.99, "asymmetry": 0.25, "Vzz_axis": "at 36° to its shortest bond (to Mg)", "isotope": "25Mg", "quadrupole_coupling_size_MHz": 4.76, "highest_NQR_line_MHz": 1.41}, "Zr1": {"Vzz_1e21_V_per_m2": 0.0}, "Zr2": {"Vzz_1e21_V_per_m2": -1.84, "asymmetry": 0.0, "isotope": "91Zr", "quadrupole_coupling_size_MHz": 7.82, "highest_NQR_line_MHz": 2.34}}}, "ground_state": {"method": "r²SCAN", "program": "dft", "energy_above_hull_meV_per_atom": 52, "magnetic_order": "ferromagnetic"}, "notes_on_the_results": {"notes": ["At Zr2, a coarser mesh of k-points may change the gradient by up to a quarter, or by 0.04 × 10²¹ V/m² where it is small."]}, "run_times": {"this_property": ["r²SCAN single point with electric field gradients, 2 runs (29 atoms, spin-polarised): 66 s (5×5×5 k-mesh) and 1.7 min (6×6×6 k-mesh) on 16 vCPUs (Intel Xeon)."]}}